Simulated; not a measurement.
{"formula": "Zr3AlN", "space_group": "Cmcm", "property": "core-level shift in X-ray photoemission", "of": {"line": "N 1s", "reference": "TiN, in space group 225"}, "method": {"name": "r²SCAN without spin–orbit coupling, with a core electron lifted to the Fermi level on one atom in a supercell of 50 atoms, and the valence electrons relaxed (ΔSCF). Our own script subtracts the reference crystal's result", "program": "VASP 6.6.1", "known_error": "In our tests on 43 lines of metals it missed the measured shifts by 0.3 eV on average, and Pd's and Pt's in intermetallics were about 0.6 too high."}, "notes": ["A positive shift is a higher binding energy than the reference's. The initial-state part is from the level's depth in the ground state, and the screening part is positive where the hole is screened less well than in the reference. Satellites, vibrations and surfaces are left out.", "The level's depth is from the crystal's own cell, and the screening part from two runs of the supercell with the same settings, with the hole and without. There the hole's atom is a species of its own, and the others may have softer PAW files.", "The reference was calculated at its measured structure."], "values": {"binding_energy_from_the_fermi_level_eV": 396.88, "binding_energy_shift_eV": -0.29, "initial_state_part_eV": -0.31, "screening_part_eV": 0.02, "counted_from": "the Fermi level", "reference_counted_from": "the Fermi level"}, "structure": {"cell": {"a": 3.37, "b": 11.54, "c": 8.996}, "sites": [["Zr", "4c", 0, 0.0451, 0.25], ["Zr", "8f", 0, 0.3733, 0.0422], ["Al", "4c", 0, 0.7474, 0.25], ["N", "4a", 0, 0, 0]], "relaxed_in": "r²SCAN", "starting_structure": "a calculated one from the Materials Project"}, "ground_state": {"method": "r²SCAN", "program": "our DFT code", "energy_above_hull_meV_per_atom": 0, "magnetic_order": "none"}, "run_times": {"this_property": ["VASP, r²SCAN ground state with its core levels, 2 runs: 46 s (2 atoms, 22×22×22 k-mesh) and 2.2 min (10 atoms, 576 k-points) on 16 vCPUs (AMD EPYC).", "VASP, r²SCAN ΔSCF core-level binding energy from a ground state and a core-hole run, 2 runs: 6.1 min (54 atoms, 4×4×4 k-mesh) and 11 min (50 atoms, 36 k-points) on 16 vCPUs (AMD EPYC).", "Together these used 5.4 vCPU-hours.", "Its runs, timed or not, include those on its reference."]}}